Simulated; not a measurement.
{"conductor": "TiSi2 (C54)", "space_group": "Fddd", "boundary": "(113) twin boundary", "disorientation_deg": 69, "guest": "Mg in place of Si", "series": ["The resistance that guests add to the (113) twin boundary of TiSi2 (C54)", "The resistance that Mg adds to conductors' grain boundaries"], "method": "Landauer transmission at zero bias between two semi-infinite perfect crystals, from plane-wave PAW DFT in our DFT code, in r²SCAN, PBEsol and LAK (the meta-GGA of Lebeda, Aschebrock and Kümmel), all on one structure. The junction's potential comes from a slab of 128 atoms, with about 15 Å or more of each crystal, k-points that span 38 Å or more, a Gaussian smearing of 0.1 eV and no search for lower electronic states. Each crystal's potential comes from a bulk run of its own. The plane waves fade out smoothly around 360 eV in r²SCAN, 330 eV in PBEsol and 570 eV in LAK. The conductance per area, G, is averaged over the electrons' energies at 300 K, with the atoms at rest, and is summed over 846 inequivalent k-points in r²SCAN, which the program refined. With G₁ and G₂ the perfect crystals' ballistic conductances, the specific resistance is 1/G − (1/G₁ + 1/G₂)/2, a formula that takes the arriving electrons' directions to be randomised. 1 fΩ m² is 10⁻¹⁵ Ω m². Those sizes and methods are of the cell with 2.79 guests per nm². The clean boundary has the same cutoffs, in its own repeat.", "structure_found_by": "The clean boundary is flat, ordered and at 0 K. 7,218 trials on interatomic potentials, ranked by the learned potential PET-MAD, proposed its forms, at the crystal's own composition. r²SCAN relaxed the best in a periodic bicrystal, whose boundaries are about 14 Å apart, and this is the lowest that ended soundly, or the simplest that ties with it. It was then set between two perfect crystals at r²SCAN's lattice, which were held at the offset of that bicrystal's grains, and r²SCAN relaxed the 20 Å between them again, in a slab with about 7 Å or more of each. At 1.4 guests per nm², a learned potential proposed the guest's sites, r²SCAN relaxed 7 of them, and the lowest sound one was taken. Each denser cell starts from that site in a smaller repeat, with no new search, so it needn't be the lowest form at its coverage, and whether it would form wasn't calculated. Every cell was relaxed as a bicrystal with guests at one of its two boundaries, whose grains could part and slide, and then between perfect crystals as the clean one was. The guests are an ordered array, and not a random one. The dilute guest had no moment over 0.1 μB, so no cell has spin.", "tests": "On 15 ordered grain boundaries in 11 conductors, 25 Å of each crystal in the slab changed the resistance by at most 0.5%. Relaxing a region about 10 Å thicker around each of those boundaries changed its resistance by at most 2%. As a second code, SIESTA with TBtrans repeated 200 of our smaller ordered boundaries in PBEsol, on the same structures and by the same formula. Of those, 95 had a guest, and 183 were drawn at random. It gave no result on 2 more. Our DFT code's whole resistance differed from SIESTA's by a median 1.3%, and by at most 20%. In seven null tests, in which the guest was the host's own atom in a shaken supercell, the resistance came within 1.5% of the clean boundary's, and our margin for a real change is twice that. Without the refined run, what the guests add in the main method moved by a median 0.2% of the clean boundary's resistance, and by at most 3%, in 51 cells of 19 cases. A null test at copper's coherent twin was then 3.6% off, so without that run the margin is 7% at a boundary that reflects under a tenth.", "lab_check": "We found no usable measurement of what a known amount of an impurity adds to a boundary's resistance. On elemental metals' clean boundaries this method missed its lab check, as in earlier studies, since real polycrystals resisted up to several times as much.", "the_dilute_site": {"about": "In r²SCAN, PBEsol and RPBE, on r²SCAN's structures, scaled to each method's lattice, at a fixed length and at 0 K. A negative energy favours the boundary over the guest's lowest such site in the bulk. In 20 tests, twice the area moved such an energy by about 0.04 eV on average (3 to 6% of the mean size), and by 0.2 eV at most. The lab check above isn't of these energies.", "sort": "in place of Si", "distance_from_the_boundary's_plane_A": 0.8, "segregation_energy_eV": {"r²SCAN": -1.62, "PBEsol": -1.57, "RPBE": -1.5}}, "by_coverage": [{"guests_per_nm2": 1.4, "guests'_spacing_along_their_rows_and_between_those_A": [8.3, 8.6], "doubts": ["Some of these results are doubtful; see the notes after them."], "results": {"r²SCAN": {"specific_resistance_fOhm_m2": 1.82, "conductance_per_fOhm_m2": 0.2869, "perfect_crystal's_ballistic_conductance_per_fOhm_m2": 0.601, "percent_of_channels_reflected": 52.2, "program's_estimate_of_the_k_sum's_error_in_the_conductance_percent": 0.6}, "PBEsol": {"specific_resistance_fOhm_m2": 1.81, "conductance_per_fOhm_m2": 0.2878, "perfect_crystal's_ballistic_conductance_per_fOhm_m2": 0.6, "percent_of_channels_reflected": 52.0, "program's_estimate_of_the_k_sum's_error_in_the_conductance_percent": 0.7}, "LAK": {"specific_resistance_fOhm_m2": 1.81, "conductance_per_fOhm_m2": 0.289, "perfect_crystal's_ballistic_conductance_per_fOhm_m2": 0.605, "percent_of_channels_reflected": 52.2, "program's_estimate_of_the_k_sum's_error_in_the_conductance_percent": 0.7}}, "clean_boundary's_specific_resistance_fOhm_m2": {"r²SCAN": 1.67, "PBEsol": 1.66, "LAK": 1.66}, "added_resistance_fOhm_m2": {"r²SCAN": 0.15, "PBEsol": 0.15, "LAK": 0.15}, "added_as_percent_of_the_clean": {"r²SCAN": 9, "PBEsol": 9, "LAK": 9}, "agreement": "All 3 methods with a value have it raise the resistance, by 9%.", "in_r²SCAN": {"guest's_neighbours_within_1.25_times_its_shortest_bonds_A": {"Si": [2.77, 2.79, 2.82, 2.82, 2.87, 2.87, 2.89, 3.03], "Ti": [2.88, 2.9, 2.95, 2.97, 2.98]}, "widening_over_the_clean_boundary_A": 0.06, "grains'_slide_from_the_start_A": 0.04, "largest_change_in_a_distance_under_3.5_A_from_the_start_A": 0.03, "guest's_Bader_charge_e": 1.57}, "notes_on_the_results": {"doubts": ["In r²SCAN and PBEsol and LAK this cell or the clean one lacks the second, refined self-consistent run, so their difference is less sure."]}}, {"guests_per_nm2": 2.79, "guests'_spacing_along_their_rows_and_between_those_A": [4.8, 7.5], "doubts": ["Some of these results are doubtful; see the notes after them."], "results": {"r²SCAN": {"specific_resistance_fOhm_m2": 1.91, "conductance_per_fOhm_m2": 0.2792, "perfect_crystal's_ballistic_conductance_per_fOhm_m2": 0.6, "percent_of_channels_reflected": 53.5, "program's_estimate_of_the_k_sum's_error_in_the_conductance_percent": 0.7}, "PBEsol": {"specific_resistance_fOhm_m2": 1.89, "conductance_per_fOhm_m2": 0.2811, "perfect_crystal's_ballistic_conductance_per_fOhm_m2": 0.6, "percent_of_channels_reflected": 53.1, "program's_estimate_of_the_k_sum's_error_in_the_conductance_percent": 0.7}, "LAK": {"specific_resistance_fOhm_m2": 1.89, "conductance_per_fOhm_m2": 0.282, "perfect_crystal's_ballistic_conductance_per_fOhm_m2": 0.604, "percent_of_channels_reflected": 53.3, "program's_estimate_of_the_k_sum's_error_in_the_conductance_percent": 0.7}}, "clean_boundary's_specific_resistance_fOhm_m2": {"r²SCAN": 1.67, "PBEsol": 1.66, "LAK": 1.66}, "added_resistance_fOhm_m2": {"r²SCAN": 0.24, "PBEsol": 0.23, "LAK": 0.23}, "added_as_percent_of_the_clean": {"r²SCAN": 15, "PBEsol": 14, "LAK": 14}, "agreement": "All 3 methods with a value have it raise the resistance, by 14% to 15%.", "in_r²SCAN": {"guest's_neighbours_within_1.25_times_its_shortest_bonds_A": {"Si": [2.75, 2.81, 2.83, 2.85, 2.88, 2.91, 2.95, 3.02], "Ti": [2.84, 2.87, 2.88, 2.96, 3.01]}, "widening_over_the_clean_boundary_A": 0.11, "grains'_slide_from_the_start_A": 0.13, "largest_change_in_a_distance_under_3.5_A_from_the_start_A": 0.17, "guest's_Bader_charge_e": 1.55}, "notes_on_the_results": {"doubts": ["In r²SCAN and PBEsol and LAK this cell or the clean one lacks the second, refined self-consistent run, so their difference is less sure."]}}], "the_boundary": {"about": "In r²SCAN, for the clean boundary in the periodic bicrystal. A bond joins unlike atoms within 3.47 Å. An atom is disturbed if its neighbours lie, as a root mean square, over a tenth of the shortest bond from their places in either grain.", "lattice_constants_A": [4.779, 8.228, 8.521], "energy_J_m2": 1.369, "excess_volume_A3_per_A2": 0.21, "repeat's_area_A2": 35.8, "the_boundary's_plane_is": "no mirror or glide plane", "disturbed_atoms_per_nm2": 33.5, "net_bonds_missing_per_nm2": 5.6, "shortest_distances_A": {"bicrystal": {"Si–Si": 2.27, "Si–Ti": 2.44, "Ti–Ti": 3.12}, "bulk": {"Si–Si": 2.52, "Si–Ti": 2.55, "Ti–Ti": 3.19}}}, "structure_at_2.79_guests_per_nm2": {"guest's_place_among_the_atoms_between_counted_from_0": 27, "repeat_in_the_plane_A": [[4.7576, 0.0, 0.0], [-1.1574, 7.5218, 0.0]], "lower_crystal": {"fills_the_heights_below_A": 4.01, "vectors_A": [[-4.7576, 0.0, 0.0], [1.1574, -7.5218, 0.0], [-2.3574, 3.4055, 2.3408]], "atoms_A": [["Ti", 4.754, 3.462, 8.984], ["Ti", 5.933, 2.966, 6.058], ["Si", 8.267, 1.916, 2.752], ["Si", 5.955, 3.023, 3.512], ["Si", 8.334, 1.816, 5.268], ["Si", 3.531, 4.115, 6.848]]}, "atoms_between_A": [["Ti", 3.555, 4.172, 4.3], ["Si", 1.132, 0.708, 4.504], ["Si", 1.152, 5.32, 5.09], ["Si", 3.576, 1.813, 5.26], ["Si", 3.601, 6.43, 5.849], ["Ti", 1.176, 2.964, 6.053], ["Ti", 2.357, 0.05, 6.638], ["Si", 3.534, 4.114, 6.847], ["Si", -0.047, 1.202, 7.43], ["Si", 1.223, 5.214, 7.614], ["Si", 2.402, 2.313, 8.18], ["Ti", 3.577, 6.369, 8.389], ["Ti", 0.0, 3.451, 8.99], ["Si", 2.332, 0.005, 9.181], ["Si", 2.358, 4.616, 9.796], ["Si", 0.037, 1.081, 9.96], ["Si", 0.043, 5.736, 10.505], ["Ti", 2.358, 2.264, 10.714], ["Ti", 2.389, 6.835, 11.343], ["Si", -0.034, 3.437, 11.55], ["Si", 1.203, 0.487, 12.188], ["Si", 2.511, 4.443, 12.45], ["Si", 3.7, 1.517, 12.655], ["Ti", 0.035, 5.612, 12.991], ["Ti", 1.154, 2.736, 13.774], ["Si", 2.442, 6.62, 13.825], ["Si", 3.507, 1.614, 14.945], ["Mg", 1.163, 0.185, 15.079], ["Si", 1.161, 4.915, 15.156], ["Ti", 3.524, 4.072, 15.62], ["Ti", 2.407, 6.805, 16.387], ["Si", 1.12, 2.719, 16.438], ["Si", -0.004, 5.744, 17.121], ["Si", 3.478, 1.64, 17.353], ["Si", 2.32, 4.498, 17.852], ["Ti", 1.12, 0.55, 18.071], ["Ti", -0.022, 3.431, 18.65], ["Si", 2.383, 6.861, 18.892], ["Si", 2.335, 2.283, 19.476], ["Si", -0.076, 5.779, 19.634], ["Si", -0.097, 1.174, 20.21], ["Ti", 2.329, 4.638, 20.417], ["Ti", 2.307, 0.024, 21.005], ["Si", -0.027, 3.482, 21.202], ["Si", 3.553, 6.394, 21.8], ["Si", 2.286, 2.381, 21.977], ["Si", 1.105, 5.284, 22.553], ["Ti", -0.073, 1.232, 22.755], ["Ti", 3.508, 4.141, 23.342], ["Si", 2.329, 0.082, 23.551], ["Si", 1.148, 2.99, 24.14], ["Si", 3.483, 6.499, 24.309]], "upper_crystal": {"fills_the_heights_above_A": 24.602, "vectors_A": [[4.7576, 0.0, 0.0], [-1.1574, 7.5218, 0.0], [2.3574, -3.4055, 2.3408]], "atoms_A": [["Ti", -1.252, 4.14, 23.344], ["Ti", -2.43, 4.636, 20.417], ["Si", -4.765, 5.686, 17.111], ["Si", -2.453, 4.579, 17.872], ["Si", -4.832, 5.786, 19.627], ["Si", -0.029, 3.487, 21.207]]}}, "run_times": ["r²SCAN relaxation between two leads, in our DFT code (88 atoms): 13 s on one H200.", "r²SCAN relaxation of a bicrystal and its third vector, in our DFT code, 2 runs (144 atoms): 223 to 281 s each on 32 vCPUs (AMD EPYC, AMD EPYC 9755).", "r²SCAN relaxation between two leads, in our DFT code, 2 runs (88 to 176 atoms): 59 to 154 s each on 32 vCPUs (AMD EPYC, Intel Xeon).", "r²SCAN transmission in our DFT code, 3 runs (128 to 256 atoms): 829 to 2,486 s each on 32 vCPUs (AMD EPYC, AMD EPYC 9755).", "PBEsol transmission in our DFT code, 3 runs (128 to 256 atoms): 906 to 2,376 s each on 32 vCPUs (AMD EPYC, AMD EPYC 9755).", "LAK transmission in our DFT code, 3 runs (128 to 256 atoms): 1,560 to 5,528 s each on 32 vCPUs (AMD EPYC, Intel Xeon).", "r²SCAN relaxation of a bicrystal and its third vector, in our DFT code, 2 runs (72 atoms): 75 to 240 s each on 16 vCPUs (Intel Xeon, Intel Xeon 6975P-C)."]}